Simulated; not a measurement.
{"formula": "ZrV2B6", "space_group": "P6/mmm", "property": "Bader charges", "method": {"name": "r²SCAN, with Bader's analysis of the density", "program": "our DFT code", "known_error": "In our tests on over 100 crystals, our DFT code's and VASP's mean charges of an element differed by 0.01 e in the median, and by about 0.3 e at most, in perchlorates, where our DFT code's match a calculation with all the electrons."}, "notes": ["A Bader charge is not an oxidation state: in a salt it's usually smaller, and in an alloy it also counts how the atoms share the space.", "Our own script averages the atoms' charges, and gives any maximum of the density on a bond between two like atoms of a non-metal or metalloid to those atoms.", "Electrons between the atoms, as in an electride, count as an atom's unless the density has a maximum there."], "caution": "The crystal's structure or ground state is in some doubt; see the notes after the results.", "values": {"mean_charges_e": {"Zr": 1.68, "V": 1.29, "B": -0.71}, "mean_basin_volumes_Å3": {"Zr": 10.7, "V": 8.9, "B": 8.4}}, "structure": {"cell": {"a": 5.276, "c": 3.275}, "sites": [["Zr", "1a", 0, 0, 0], ["V", "2c", "1/3", "2/3", 0], ["B", "6k", 0.3394, 0, 0.5]], "relaxed_in": "r²SCAN", "starting_structure": "a calculated one from the Alexandria database"}, "ground_state": {"method": "r²SCAN", "program": "our DFT code", "energy_above_hull_meV_per_atom": 89, "magnetic_order": "antiferromagnetic"}, "notes_on_the_results": {"notes": ["The remaining notes are on the crystal's structure and ground state.", "Only some starts reach its moments, and DFT often gives such a metal moments that the real one lacks, so this one's may not be real."]}, "run_times": {"this_property": ["Our DFT code, r²SCAN single point with Bader charges (18 atoms, 800 k-points, spin-polarised): 37 s on 16 vCPUs (AMD EPYC)."]}}